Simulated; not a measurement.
{"formula": "Mg2MnRh5B2", "space_group": "P4/mbm", "property": "surface energy and work function", "of": {"face": "(0 0 1)", "terminations": ["Mn (out of Mg2MnB2), with 5 Rh at 1.46 Å beneath it as cut", "Mg2B2 (out of Mg2MnB2), with 5 Rh at 1.45 Å beneath it as cut"]}, "method": {"name": "r²SCAN on a slab", "program": "dft", "known_error": "In our r²SCAN tests on four faces of Fe and Ni, work functions were 0.25 to 1.0 eV too low, and Fe's mean surface energy matched measurement; other magnets' are untested."}, "notes": ["The slab was started in the crystal's magnetic order, and no other was tried at the face.", "The surface stress is rough: in our test on one face of a metal, it went from 0.8 to 1.9 N/m with the mesh and the thickness.", "The moments are sizes, for each element's outermost atoms, however deep those lie. Each is within a sphere whose radius is about 0.4 of its atom's shortest bond, so a change in that bond at the face changes the value by that alone.", "The cut shares one plane's atoms unevenly between the two sides, and a face that ends in a whole plane can have very different values.", "The cut breaks 22.7 Mg–Rh (2.76 to 2.91 Å), 13.6 Rh–B (2.13 to 2.21 Å), 11.3 Rh–Rh (2.91 Å), 9.1 Mn–Rh (2.60 Å), 4.5 Mg–Mg (2.91 Å) and 2.3 Mn–Mn (2.90 Å) bonds per nm², for the two new faces together.", "The slab's two sides differ, so its energy and stress are their means, and any pair of numbers is in the order of the terminations.", "The slab is bare and stoichiometric. A learned potential (PET-OMat) chose its cut and starting positions, from which r²SCAN relaxed it, with its middle held. A reconstruction may have been missed, and no other thickness was tried.", "The remaining notes are on the crystal's structure and ground state.", "r²SCAN can give a metal moments that are too large, or that the real one lacks, and can choose the wrong order."], "structure": {"cell": {"a": 9.391, "c": 2.908}, "sites": [["Mg", "4g", 0.177, 0.677, 0], ["Mn", "2a", 0, 0, 0], ["Rh", "2c", 0, 0.5, 0.5], ["Rh", "8j", 0.0706, 0.2182, 0.5], ["B", "4g", 0.3746, 0.8746, 0]], "relaxed_in": "r²SCAN", "starting_structure": "a calculated one from the Materials Cloud three-dimensional crystals database, as copied in the data set Massive Atomic Diversity", "slab": {"atoms": 80, "thickness_A": 11.6, "surface_cell": {"a": 9.39, "b": 9.39, "gamma": 90.0}}}, "values": {"mean_surface_energy_J_per_m2": 2.51, "work_function_eV": [4.19, 3.34], "mean_tensile_surface_stress_averaged_over_directions_N_per_m": 1.7, "outer_atoms_move_out_from_slab_middle_A": [{"Mn": -0.07}, {"B": -0.25, "Mg": -0.11}], "moment_within_spheres_of_topmost_atoms_μB": [{"Mn": 4.23}, {"Mn": 3.83}], "their_moment_within_spheres_in_the_crystal_μB": [{"Mn": 3.82}, {"Mn": 3.82}]}, "ground_state": {"method": "r²SCAN", "program": "dft", "energy_above_hull_meV_per_atom": 0, "magnetic_order": "antiferromagnetic"}, "notes_on_the_results": {"notes": ["Another cut of this face gives 2.38 J/m², as the mean of its two sides."]}, "run_times": {"this_property": ["The learned potential PET-OMat, first guess at the structure, which DFT may not use (80 atoms): 10 s on 4 vCPUs (AMD EPYC).", "The learned potential PET-OMat, screening and relaxations of candidate slabs (at most 96 atoms, 1 face): 48 s on 16 vCPUs (AMD EPYC).", "r²SCAN relaxation in a fixed cell, 2 runs (80 atoms, 16 k-points, spin-polarised, cell with vacuum): 1.7 min (5 steps) and 2.1 min (4 steps) on 16 vCPUs (AMD EPYC).", "r²SCAN single point, 3 runs (80 atoms, spin-polarised): from 2.7 min (36 k-points, cell with vacuum) to 4.0 min (6×6×6 k-mesh) on 16 vCPUs (AMD EPYC), summing to 10 min.", "Together these used 4.0 vCPU-hours.", "These runs were for 2 cuts of its faces together."]}}